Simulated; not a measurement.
{"formula": "WCrB2", "space_group": "Amm2", "property": "Bader charges", "method": {"name": "r²SCAN, with Bader's analysis of the density", "program": "our DFT code", "known_error": "In our tests on over 100 crystals, our DFT code's and VASP's mean charges of an element differed by 0.01 e in the median, and by about 0.3 e at most, in perchlorates, where our DFT code's match a calculation with all the electrons."}, "notes": ["Sites are numbered by element in the order of the structure's list, and are given only where an element's atoms differ by 0.05 e or more.", "A Bader charge is not an oxidation state: in a salt it's usually smaller, and in an alloy it also counts how the atoms share the space.", "Our own script averages the atoms' charges, and gives any maximum of the density on a bond between two like atoms of a non-metal or metalloid to those atoms.", "Electrons between the atoms, as in an electride, count as an atom's unless the density has a maximum there.", "The values leave out spin–orbit coupling.", "The remaining notes are on the crystal's structure and ground state.", "r²SCAN puts the magnetic metals Cr, Fe and Co too low in energy beside many of their compounds, so one that has been made can seem unstable, most of all where that element is among its competing phases.", "r²SCAN can give a metal moments that are too large, or that the real one lacks, and can choose the wrong order."], "values": {"mean_charges_e": {"W": 0.79, "Cr": 0.9, "B": -0.84}, "charges_of_unlike_sites_e": {"B1": -0.79, "B2": -0.89}, "mean_basin_volumes_Å3": {"W": 13.0, "Cr": 8.8, "B": 8.1}}, "structure": {"cell": {"a": 2.997, "b": 3.134, "c": 8.119}, "sites": [["W", "2a", 0, 0, 0], ["Cr", "2b", 0.5, 0, 0.2907], ["B", "2a", 0, 0, 0.7146], ["B", "2b", 0.5, 0, 0.5891]], "relaxed_in": "r²SCAN", "starting_structure": "a calculated one from the Materials Project"}, "ground_state": {"method": "r²SCAN", "program": "our DFT code", "energy_above_hull_meV_per_atom": 2, "magnetic_order": "antiferromagnetic"}, "run_times": {"this_property": ["Our DFT code, r²SCAN single point with Bader charges (8 atoms, 3,072 k-points, spin-polarised): 80 s on 16 vCPUs (AMD EPYC)."]}}